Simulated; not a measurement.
{"series": "Permittivity and gap: perovskite CaZrO₃, as a (110) film under biaxial strain", "what_changes": "the strain", "about": "These values are gathered from the members' own records, and the series may have further members that aren't given here. A pair of members is compared in the methods that have both. The methods disagree on it if two put it in opposite orders, each by more than any stated margin, and it's otherwise too close to tell if one is within that margin. Signs are counted likewise. A percentage is null where the mean size is within the margin. Agreement between methods doesn't show that they're right.", "quantities": [{"quantity": "1000 over the static permittivity normal to the film", "methods_and_checks": ["DFT in VASP at 0 K, in small ordered cells, from structures that the learned potential PET-MAD proposed. Each functional has its own relaxations. A ferroelectric cell's permittivity is that of one frozen domain. So a dopant or strain that makes it more polar can lower it here, and yet raise it at room temperature, by bringing the Curie point nearer. No such permittivity has a check against measurements. Of the checks against measurements that bear on such cells, r²SCAN+rVV10 passed 2 and missed 1, as the members' records say."], "members": [{"member": "−2%", "r²SCAN+rVV10": 34.1, "PBEsol": 32.0, "LDA": 35.3}, {"member": "0%", "r²SCAN+rVV10": 22.7, "PBEsol": 19.3, "LDA": 21.0}, {"member": "+2%", "r²SCAN+rVV10": 33.5, "PBEsol": 30.8, "LDA": 34.5}], "agreement": {"margin": 0.5, "all methods": {"on_each_member's_sign": {"agree": 3, "disagree": 0}, "on_each_pair's_order": {"agree": 3, "disagree": 0}}, "PBEsol against r²SCAN+rVV10": {"on_each_member's_sign": {"agree": 3, "disagree": 0}, "on_each_pair's_order": {"agree": 3, "disagree": 0}, "mean_difference": -2.73, "mean_absolute_difference_as_percent_of_the_mean_size": 9.1, "mean_absolute_difference_in_changes_between_members_as_percent_of_their_mean_size": 11.4}, "LDA against r²SCAN+rVV10": {"on_each_member's_sign": {"agree": 3, "disagree": 0}, "on_each_pair's_order": {"agree": 3, "disagree": 0}, "mean_difference": 0.167, "mean_absolute_difference_as_percent_of_the_mean_size": 4.3, "mean_absolute_difference_in_changes_between_members_as_percent_of_their_mean_size": 25.4}}}, {"quantity": "1000 over the mean static permittivity", "methods_and_checks": ["DFT in VASP at 0 K, in small ordered cells, from structures that the learned potential PET-MAD proposed. Each functional has its own relaxations. A ferroelectric cell's permittivity is that of one frozen domain. So a dopant or strain that makes it more polar can lower it here, and yet raise it at room temperature, by bringing the Curie point nearer. No such permittivity has a check against measurements. Of the checks against measurements that bear on such cells, r²SCAN+rVV10 passed 2 and missed 1, as the members' records say."], "members": [{"member": "−2%", "r²SCAN+rVV10": 32.5, "PBEsol": 30.0, "LDA": 32.5}, {"member": "0%", "r²SCAN+rVV10": 26.0, "PBEsol": 22.9, "LDA": 25.1}, {"member": "+2%", "r²SCAN+rVV10": 21.7, "PBEsol": 18.6, "LDA": 21.9}], "agreement": {"margin": 0.4, "all methods": {"on_each_member's_sign": {"agree": 3, "disagree": 0}, "on_each_pair's_order": {"agree": 3, "disagree": 0}}, "PBEsol against r²SCAN+rVV10": {"on_each_member's_sign": {"agree": 3, "disagree": 0}, "on_each_pair's_order": {"agree": 3, "disagree": 0}, "mean_difference": -2.9, "mean_absolute_difference_as_percent_of_the_mean_size": 10.8, "mean_absolute_difference_in_changes_between_members_as_percent_of_their_mean_size": 5.6}, "LDA against r²SCAN+rVV10": {"on_each_member's_sign": {"agree": 3, "disagree": 0}, "on_each_pair's_order": {"agree": 3, "disagree": 0}, "mean_difference": -0.233, "mean_absolute_difference_as_percent_of_the_mean_size": 1.4, "mean_absolute_difference_in_changes_between_members_as_percent_of_their_mean_size": 10.2}}}, {"quantity": "the permittivity between fields of ±1 MV/cm normal to the film", "methods_and_checks": ["DFT in VASP at 0 K, in small ordered cells, from structures that the learned potential PET-MAD proposed. Each functional has its own relaxations. For such cells it has no check against measurements."], "members": [{"member": "−2%", "r²SCAN+rVV10": 29.2, "PBEsol": 31.2, "LDA": 28.3}, {"member": "0%", "r²SCAN+rVV10": 44.1, "PBEsol": 51.5, "LDA": 48.8}, {"member": "+2%", "r²SCAN+rVV10": 29.9, "PBEsol": 32.5, "LDA": 29.3}], "agreement": {"margin": 1.3, "all methods": {"on_each_member's_sign": {"agree": 3, "disagree": 0}, "on_each_pair's_order": {"agree": 2, "disagree": 0, "too_close_to_tell": 1}}, "PBEsol against r²SCAN+rVV10": {"on_each_member's_sign": {"agree": 3, "disagree": 0}, "on_each_pair's_order": {"agree": 2, "disagree": 0, "too_close_to_tell": 1}, "mean_difference": 4.0, "mean_absolute_difference_as_percent_of_the_mean_size": 11.6, "mean_absolute_difference_in_changes_between_members_as_percent_of_their_mean_size": 36.2}, "LDA against r²SCAN+rVV10": {"on_each_member's_sign": {"agree": 3, "disagree": 0}, "on_each_pair's_order": {"agree": 2, "disagree": 0, "too_close_to_tell": 1}, "mean_difference": 1.07, "mean_absolute_difference_as_percent_of_the_mean_size": 6.0, "mean_absolute_difference_in_changes_between_members_as_percent_of_their_mean_size": 37.6}}}, {"quantity": "the gap, in eV", "methods_and_checks": ["DFT in VASP at 0 K, in small ordered cells, from structures that the learned potential PET-MAD proposed. Each functional has its own relaxations, but for the hybrids and any G₀W₀, which are on the r²SCAN+rVV10 structures. Of the checks against measurements that bear on such cells, HSE06 passed 1 and missed none, as the members' records say."], "members": [{"member": "−2%", "r²SCAN+rVV10": 4.56, "PBEsol": 3.99, "LDA": 4.0, "HSE06": 5.66, "dielectric-dependent hybrid": 6.06}, {"member": "0%", "r²SCAN+rVV10": 4.53, "PBEsol": 3.96, "LDA": 3.99, "HSE06": 5.63, "dielectric-dependent hybrid": 6.04}, {"member": "+2%", "r²SCAN+rVV10": 4.62, "PBEsol": 4.07, "LDA": 4.1, "HSE06": 5.72, "dielectric-dependent hybrid": 6.12}], "agreement": {"margin": 0.02, "all methods": {"on_each_member's_sign": {"agree": 3, "disagree": 0}, "on_each_pair's_order": {"agree": 2, "disagree": 0, "too_close_to_tell": 1}}, "PBEsol against r²SCAN+rVV10": {"on_each_member's_sign": {"agree": 3, "disagree": 0}, "on_each_pair's_order": {"agree": 3, "disagree": 0}, "mean_difference": -0.563, "mean_absolute_difference_as_percent_of_the_mean_size": 12.3, "mean_absolute_difference_in_changes_between_members_as_percent_of_their_mean_size": 22.2}, "LDA against r²SCAN+rVV10": {"on_each_member's_sign": {"agree": 3, "disagree": 0}, "on_each_pair's_order": {"agree": 2, "disagree": 0, "too_close_to_tell": 1}, "mean_difference": -0.54, "mean_absolute_difference_as_percent_of_the_mean_size": 11.8, "mean_absolute_difference_in_changes_between_members_as_percent_of_their_mean_size": 44.4}, "HSE06 against r²SCAN+rVV10": {"on_each_member's_sign": {"agree": 3, "disagree": 0}, "on_each_pair's_order": {"agree": 3, "disagree": 0}, "mean_difference": 1.1, "mean_absolute_difference_as_percent_of_the_mean_size": 24.1, "mean_absolute_difference_in_changes_between_members_as_percent_of_their_mean_size": 0.0}, "dielectric-dependent hybrid against r²SCAN+rVV10": {"on_each_member's_sign": {"agree": 3, "disagree": 0}, "on_each_pair's_order": {"agree": 2, "disagree": 0, "too_close_to_tell": 1}, "mean_difference": 1.5, "mean_absolute_difference_as_percent_of_the_mean_size": 32.9, "mean_absolute_difference_in_changes_between_members_as_percent_of_their_mean_size": 11.1}}}]}